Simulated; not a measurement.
{"formula": "Na3CoMn3S8", "space_group": "R-3m", "property": "orbital make-up of the electronic states", "method": {"name": "r²SCAN, with Löwdin's projections of the states", "program": "our DFT code", "known_error": "In our tests on 61 crystals, our DFT code and VASP agreed within 0.05 eV on a centre and 1 point on a share nine times in ten, but another choice of orbitals often changes a share by 10 to 60% of itself, and typically moves a centre by 0.1 eV, or by 0.3 for an early metal's d and 0.7 for a metal's p."}, "notes": ["Our DFT code projects the states on free atoms' orbitals, made orthogonal by Löwdin's method, and our own script averages over energy, so counts and shares are approximate.", "A shell's centre is the mean energy of the middle 80% of its filled states, over all its element's atoms, and its marks are the means around their 10% and 90% points. Its count includes its share of the bonds, so a formally empty shell has one too.", "Energies are from the Fermi level, and states are counted down to −12 eV, or −17 for S 3p. A shell may have gaps between its marks, so its centre is a mean and needn't be a level. Weight in a distant band can pull a mark far out, and the centre too.", "Densities of states are of both spins, and are converged to about 5%, except beside narrow peaks and in dips. Those at the Fermi level are averaged over about 0.1 eV, so beside a steep edge they take in its tail.", "The rest of the states lies in shells that aren't named, such as most elements' outer s, or in no orbital, as between the atoms. Most metals' empty p shells aren't projected on, so their neighbours' counts and shares take in part of that weight.", "The remaining notes are on the crystal's structure and ground state.", "Without a U, r²SCAN can turn an insulating sulfide or selenide with moments into a metal, as r²SCAN did GaV₄S₈ in our tests, though most such metals had no gap in HSE06 either.", "r²SCAN can give a metal moments that are too large, or that the real one lacks, and can choose the wrong order."], "caution": "The crystal's structure or ground state is in some doubt; see the notes after the results.", "structure": {"cell": {"a": 6.967, "c": 19.944}, "sites": [["Na", "9d", 0.5, 0, 0.5], ["Co", "3a", 0, 0, 0], ["Mn", "9e", 0.5, 0, 0], ["S", "6c", 0, 0, 0.2659], ["S", "18h", 0.1594, 0.8406, 0.0636]], "relaxed_in": "r²SCAN", "starting_structure": "a calculated one from the Alexandria database"}, "values": {"filled_shells": {"Co 3d": {"electrons_per_atom": 7.6, "centre_eV": -1.97, "lower_mark_eV": -4.1, "upper_mark_eV": -0.9}, "Mn 3d": {"electrons_per_atom": 5.2, "centre_eV": -3.67, "lower_mark_eV": -5.2, "upper_mark_eV": -1.8}, "S 3p": {"electrons_per_atom": 4.8, "centre_eV": -3.46, "lower_mark_eV": -5.4, "upper_mark_eV": -1.3}}, "states_at_the_fermi_level_per_eV_per_atom": 0.33, "mean_states_per_eV_per_atom_in_ranges_from_the_fermi_level": {"−1.5 to 0 eV": 0.43, "−0.3 to 0 eV": 0.33, "0 to 0.3 eV": 0.28, "0 to 1.5 eV": 0.33}, "shares_at_the_fermi_level_percent": {"S 3p": 52, "Mn 3d": 37, "Co 3d": 4, "the rest": 7}, "states_at_the_fermi_level_per_eV_per_atom_of_its_element": {"Co 3d": 0.2, "Mn 3d": 0.6, "S 3p": 0.32}}, "ground_state": {"method": "r²SCAN", "program": "our DFT code", "energy_above_hull_meV_per_atom": 41, "magnetic_order": "ferrimagnetic"}, "notes_on_the_results": {"notes": ["Within 1.5 eV of the Fermi level the density of states, per eV and atom and averaged over about 0.1 eV, is highest (0.81) at −1.00 eV. Within 1.5 eV of the Fermi level it is lowest (0.055) at −0.55 eV.", "The remaining notes are on the crystal's structure and ground state.", "In its magnetic order, a distortion strains the crystal by up to 0.8% and shifts atoms by up to 0.04 Å, which is averaged out in the structure that is given."]}, "run_times": {"this_property": ["Our DFT code, r²SCAN single point with density of states (15 atoms, 7×7×7 k-mesh, 13×13×13 k-mesh for the density of states, spin-polarised): 5.4 min on 16 vCPUs (Intel Xeon)."]}}